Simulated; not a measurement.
{"property": "migration barrier of a dopant or an impurity", "host": "MgO", "host_structure": "rock-salt", "guest": "Li", "defect": "interstitial Li", "charge": 1, "unpaired_electrons": 0, "choice_of_charge": "Only this charge was tried. It needn't be the stable one at a given Fermi level.", "definition": "The highest point of the lowest path that was found on which the guest can travel without end in at least one direction, counted from the defect's lowest form (a form is a relaxed local minimum), at a fixed charge and spin. As for diffusion in equilibrium, the path needn't pass through that form, though a guest that starts there has to get out of it first. The guest may take a host atom's site while that atom stays beside it (within 3.3 Å for the lowest form, unless the path has a lower one, and about 4.7 Å on the way, or 0.3 Å more in the larger cell). It leaves out the energy to form the defect, and any trapping at others.", "method": "Plane-wave PAW DFT in our DFT code, on the host's r²SCAN lattice, with the supercell fixed and all atoms free. Forms were relaxed from many starts and joined by climbing-image elastic bands, in r²SCAN at 420 eV, in 128 sites with one mean-value k-point. The search then went on from its low forms and hops in 250 sites with the Γ point. In all it took 40 relaxations and 16 bands in r²SCAN. r²SCAN's barrier is from single points on the deciding structures, at 520 eV with one mean-value k-point. HSE06's adds to each of those the change from r²SCAN to HSE06 in the 128-site cell, where both relaxed the forms and the bands. HSE06 had no search of its own. The barrier has no spin polarisation. Single points at 420 eV, with the searches' k-points, then tested the lowest form and the highest saddle against r²SCAN's triplet and, if that lay under 2.5 eV above, against a start with opposite spins. Warnings about magnetism can come from those. A charged cell has a uniform background, and no correction, which would nearly cancel in a barrier. There is no zero-point, thermal, spin–orbit or added dispersion term.", "known_errors": "Against measured barriers of interstitials, r²SCAN missed 13 in covalent semiconductors, mostly silicon, by 0.11 eV on average (at worst 0.75 too low); 5 of H, Li and He in TiO₂, SnO₂ and In₂O₃ by 0.42 eV on average (at worst 1.15 too low); and 10 loosely measured ones, most in nitrides, by 0.43 eV on average (at worst 1.15 too low). HSE06 did about as well. None was of a halogen or in HfO₂, ZrO₂ or Al₂O₃, and a measured barrier can include trapping or be along a harder direction. The search can miss a lower form or path. A second one, with other random starts and twice the effort, moved 3 of 97 barriers by over 0.1 eV. VASP, on the same structures, came within 0.02 eV of 18 r²SCAN barriers of closed-shell defects in hosts with a gap, on average, and 0.11 at worst.", "migration_barrier_eV": {"r2SCAN": 1.46, "HSE06": 1.42}, "r2SCAN_barrier_is_for_travel": "in all three dimensions", "directions": {"about": "These are r²SCAN's as relaxed, and those by extent count from form A. Directions and planes are in the conventional cell, and stand for their equivalents, which together may span more dimensions than one path does. All but the lowest had a lighter search, and so are upper bounds.", "r2SCAN_barriers_by_extent_of_travel_eV": {"in all three dimensions": 1.46}}, "path": {"about": "Structures and energies here are r²SCAN's as relaxed, before the final single points, and energies count from form A. A letter stands for all of a form's copies by symmetry, and a hop may be taken either way. Up to five of the lowest forms are listed, with those on the path. Other atoms than those named may lie well off their sites.", "forms": {"A": {"r2SCAN_energy_eV": 0.0, "is": "Li between the sites. Nearest to the guest are 4 O at 1.78 Å and 4 Mg at 2.07 Å."}}, "hops": [{"hop": 1, "between": ["A", "A"], "largest_moves": "Li by 2.1 Å", "r2SCAN_energies_along_it_eV": [0.0, 0.58, 1.46, 1.02, 0.24, 0.0], "is_the_highest": true}], "a_sequence_of_hops_that_repeats": [1], "at_the_highest_saddle": "Nearest to the guest are 2 O at 1.66 Å and 2 Mg at 1.96 Å."}, "r2SCAN_as_relaxed_by_sites_in_the_supercell_eV": {"128": 1.47, "250": 1.46, "128, for the larger cell's form and saddle": 1.47}, "structures": {"about": "The cells are the host's r²SCAN ones. The atoms are those within 4.5 Å of the guest, in Å from it, as r²SCAN relaxed them. The saddle needn't lie beside the lowest form.", "space_group": "Fm-3m (225)", "conventional_cell_ang": [[4.204, 0.0, 0.0], [0.0, 4.204, 0.0], [0.0, 0.0, 4.204]], "supercell_ang": [[0.0, 10.511, 10.511], [10.511, 0.0, 10.511], [10.511, 10.511, 0.0]], "lowest_form": ["Li 0.00 0.00 0.00", "O -1.03 -1.03 -1.03", "O 1.03 1.03 -1.03", "O -1.03 1.03 1.03", "O 1.03 -1.03 1.03", "Mg -1.19 -1.19 1.19", "Mg -1.19 1.19 -1.19", "Mg 1.19 1.19 1.19", "Mg 1.19 -1.19 -1.19", "Mg -1.05 1.05 3.17", "Mg 1.05 -1.05 3.17", "Mg -1.05 3.17 1.05", "Mg 3.17 -1.05 1.05", "Mg 1.05 3.17 -1.05", "Mg -3.17 1.05 1.05", "Mg 3.17 1.05 -1.05", "Mg 1.05 -3.17 1.05", "Mg -3.17 -1.05 -1.05", "Mg 1.05 1.05 -3.17", "Mg -1.05 -1.05 -3.17", "Mg -1.05 -3.17 -1.05", "O 3.18 -1.06 -1.06", "O 1.06 1.06 3.18", "O -1.06 -1.06 3.18", "O 1.06 3.18 1.06", "O -3.18 1.06 -1.06", "O 1.06 -1.06 -3.18", "O -3.18 -1.06 1.06", "O 3.18 1.06 1.06", "O -1.06 1.06 -3.18", "O -1.06 3.18 -1.06", "O 1.06 -3.18 -1.06", "O -1.06 -3.18 1.06"], "highest_saddle": ["Li 0.00 0.00 0.00", "O 0.00 1.17 1.18", "O 0.00 -1.18 -1.17", "Mg 0.00 1.39 -1.39", "Mg 0.00 -1.39 1.39", "O 1.98 1.05 -1.05", "O -1.98 1.05 -1.05", "O -1.98 -1.05 1.05", "O 1.98 -1.05 1.05", "Mg -2.08 -1.09 -1.08", "Mg -2.08 1.08 1.09", "Mg 2.08 -1.09 -1.08", "Mg 2.08 1.08 1.09", "Mg 0.00 -1.08 -3.20", "Mg 0.00 3.20 1.08", "Mg 0.00 -3.21 -1.08", "Mg 0.00 1.08 3.21", "O 0.00 1.08 -3.26", "O 0.00 3.26 -1.08", "O 0.00 -1.09 3.27", "O 0.00 -3.27 1.09", "O -2.10 -1.05 -3.17", "O -2.10 3.17 1.05", "O 2.10 -1.05 -3.17", "O 2.10 3.17 1.05", "O -2.10 -3.18 -1.05", "O -2.10 1.05 3.18", "O 2.10 -3.18 -1.05", "O 2.10 1.05 3.18", "Mg -2.12 3.20 -1.05", "Mg -2.12 1.05 -3.20", "Mg 2.12 1.05 -3.20", "Mg 2.12 3.20 -1.05", "Mg 2.12 -1.05 3.21", "Mg -2.12 -1.05 3.21", "Mg -2.12 -3.21 1.05", "Mg 2.12 -3.21 1.05", "O -4.16 -1.05 -1.04", "O -4.16 1.04 1.05", "O 4.16 -1.05 -1.04", "O 4.16 1.04 1.05", "Mg -4.18 1.05 -1.05", "Mg 4.18 1.05 -1.05", "Mg -4.18 -1.05 1.05", "Mg 4.18 -1.05 1.05", "O 0.00 -3.18 -3.18", "O 0.00 3.18 3.18"]}, "warnings_in_any_run_including_those_set_aside": {"cutoff_below_recommended": "The cutoff of 420 eV is below the recommended 500 eV.", "lost_moment": "An atom or the cell lost its initial magnetic moment."}, "run_times": ["a first look at one charge, with several r²SCAN relaxations side by side, in our DFT code (129 atoms): 105 s on 16 vCPUs (AMD EPYC).", "a stretch of the search, which is many r²SCAN relaxations and elastic bands, in our DFT code, 2 runs (129 to 251 atoms): 553 to 1,537 s each on 16 vCPUs (AMD EPYC).", "r²SCAN single point, in our DFT code, 2 runs (129 atoms): 24 to 25 s each on 16 vCPUs (AMD EPYC).", "r²SCAN single point, at the higher cutoff and on the finer mesh, in our DFT code, 2 runs (251 atoms): 47 to 66 s each on 16 vCPUs (AMD EPYC).", "relaxations in r²SCAN and then in HSE06, in our DFT code (129 atoms): 109 s on 16 vCPUs (AMD EPYC).", "elastic bands in r²SCAN and then in HSE06, with their ends' relaxations, in our DFT code (129 atoms): 415 s on 16 vCPUs (AMD EPYC).", "HSE06 single point, in our DFT code (129 atoms): 100 s on 16 vCPUs (AMD EPYC).", "r²SCAN single points that test a closed shell against spin-polarised states, in our DFT code, 3 runs (129 to 251 atoms): 65 to 119 s each on 16 vCPUs (AMD EPYC)."]}